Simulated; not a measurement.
{"formula": "Li2GaAlO4", "space_group": "Pmn2_1", "property": "refractive index and optical absorption", "method": {"name": "r²SCAN by independent particles, moved to HSE06's gap, without excitons, local fields, phonons or spin–orbit coupling", "program": "dft", "known_error": "In our tests on 54 crystals with direct gaps over 1.2 eV, it missed the refractive index measured below the gap by 3% on average, while Abbe numbers were about a quarter too high, and absorption near the edge was often only half the measured."}, "notes": ["The remaining notes are on the crystal's structure and ground state.", "The gap in r²SCAN is typically 20 to 30% too narrow, by our tests."], "values": {"refractive_index_at_long_wavelengths": 1.66, "electronic_permittivity": 2.75, "refractive_index_at_589_nm": 1.68, "refractive_index_at_589_nm_by_polarisation": {"along a": 1.68, "along b": 1.67, "along c": 1.68}, "birefringence_at_long_wavelengths": 0.017, "birefringence_at_589_nm": 0.018, "abbe_number": 56, "onset_of_direct_absorption_at_1_per_μm_eV": 5.89, "onset_above_band_gap_eV": 0.17, "onset_of_direct_absorption_at_10_per_μm_eV": 6.46, "direct_absorption_at_589_nm_per_μm": 0, "efficiency_of_an_ideal_solar_cell_0.5_μm_thick_by_direct_absorption_percent": 0.0}, "structure": {"cell": {"a": 6.082, "b": 5.462, "c": 4.943}, "sites": [["Li", "4b", 0.2498, 0.1654, 0], ["Ga", "2a", 0, 0.3365, 0.4946], ["Al", "2a", 0, 0.6664, 0.9939], ["O", "2a", 0, 0.3629, 0.1205], ["O", "2a", 0, 0.6501, 0.6368], ["O", "4b", 0.2427, 0.8197, 0.0991]], "relaxed_in": "r²SCAN", "starting_structure": "a calculated one from the Alexandria database"}, "ground_state": {"method": "r²SCAN", "program": "dft", "energy_above_hull_meV_per_atom": 18, "magnetic_order": "none"}, "notes_on_the_results": {"notes": ["Every transition is moved up by 1.17 eV, which makes the least direct gap 5.74 eV, as in HSE06. That is also its band gap, to within 0.02 eV.", "The transition across r²SCAN's least direct gap, at Γ, is forbidden or nearly so: its Kane energy 2|p|²/m is under 0.01 eV. The first transition at that point whose mean Kane energy is 1 eV or more lies 0.10 eV higher.", "Some polarisation reaches 1 per μm at 5.85 eV, and at 6.11 eV all of them do, a spread of 0.26 eV. By axis, it is first reached at 5.85 eV along a, 6.11 eV along b and 5.94 eV along c.", "Up to 13 eV, the mean ε₂, smoothed by 0.1 eV, has peaks of 1.9 at 8.9 eV, 3.3 at 10.8 eV and 3.0 at 12.3 eV.", "The onsets share the error of HSE06's gap. In our tests on crystals other than halides to which it gave 4 to 6 eV, HSE06 missed 14 measured band gaps by 0.4 eV on average, nearly always too narrow, and 28 edges of absorption by as much, either way."]}, "run_times": {"this_property": ["HSE06 single point with band energies (16 atoms, 36 k-points, bands at 5 k-points): 19 s on 16 vCPUs (Intel Xeon).", "r²SCAN single point with independent-particle optics (16 atoms, 120 k-points, 60-point k-mesh for the optics, 86 bands, k·p interpolation between the k-points): 61 s on 4 vCPUs (Intel Xeon).", "r²SCAN single point with independent-particle optics (16 atoms, 120 k-points, 1 k-point for the optics, 27 empty bands): 25 s on 4 vCPUs (Intel Xeon).", "Together these used 11 vCPU-minutes."]}}